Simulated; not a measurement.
{"series": "Wet etching of Si(OSiH₃)₂(OCH₃)–OSiH₃, with 3 further water molecules", "what_changes": "the etchant", "about": "These values are gathered from the members' own records, and the series may have further members that aren't given here. A pair of members is compared in the methods that have both. The methods disagree on it if two put it in opposite orders, each by more than any stated margin, and it's otherwise too close to tell if one is within that margin. Signs are counted likewise. A percentage is null where the mean size is within the margin. Agreement between methods doesn't show that they're right.", "quantities": [{"quantity": "the free-energy barrier at 25 °C, in kJ/mol, as the largest rise from the separate reactants, their complex or an intermediate", "methods_and_checks": ["Each cluster is a free molecule, whose name gives the bond that breaks after a dash, or as atoms 1 and 2 of its SMILES, and one step's rate isn't a film's etch rate. The functionals' values are def2-TZVPD single points by PySCF 2.15.1, in SMD water unless another continuum is named, on B3LYP-D4's structures, which a learned potential proposed, and with B3LYP-D4's vibrations. Any CCSD(T) is Psi4 1.11's DLPNO, with MP2's correction to the basis limit and ωB97M-V's solvation. The separate reactants are the cluster alone, and the etchant with its waters, each at 1 mol/L but for water, which is pure. Every method's barrier is along the path whose top is the lowest found by ωB97M-V, though it may start from a minimum beside that path, and every method's highest free energy is on that same path, which needn't be the lowest by the other methods. These calculations missed their check against measurements. ωB97M-V's barriers are 13 kJ/mol (17%) off on average for molecules in water, and order 49 of 53 clearly different pairs rightly, but its differences are about as far off as the measured ones are large. Against films' etch rates it's 27 kJ/mol (30%) off for Si, Ge and their compounds, and 44 (54%) too low for metals' oxides. It orders only 24 of 35 clear pairs of films rightly, and wrongly makes nitride faster than silica in dilute HF, and Ge slower than Si in H₂O₂.", {"for": ["OH⁻", "H₃O⁺ (hydrolysis)", "water, helped by H₃PO₄"], "about": "Water's own path also runs in such a bath, so a barrier above water's doesn't mean that this etchant slows the step."}, {"for": ["H₃O⁺ (hydrolysis)"], "about": "H₃O⁺ has to stay beside the bond, and one of its own few waters attacks, so its barrier is probably higher than in a bath. "}, {"for": ["HF with H₃O⁺"], "about": "The etchant's parts start together, and the cost of bringing them together from a dilute bath is left out."}], "members": [{"member": "water", "note": "Associative.", "ωB97M-V": 84.3, "PBE0-D3(BJ)": 82.9, "r²SCAN-D4": 72.7, "LC-ωPBE-D3(BJ)": 84.5, "ωB97M-V in C-PCM": 91.8}, {"member": "OH⁻", "note": "Associative.", "ωB97M-V": 52.6, "PBE0-D3(BJ)": 61.8, "r²SCAN-D4": 50.9, "LC-ωPBE-D3(BJ)": 62.5, "ωB97M-V in C-PCM": 51.2}, {"member": "H₃O⁺ (hydrolysis)", "note": "Associative.", "PBE0-D3(BJ)": 89.2, "r²SCAN-D4": 85.9, "LC-ωPBE-D3(BJ)": 87.3, "ωB97M-V in C-PCM": 92.1}, {"member": "HF", "note": "Associative.", "ωB97M-V": 65.6, "PBE0-D3(BJ)": 70.7, "r²SCAN-D4": 58.8, "LC-ωPBE-D3(BJ)": 69.9, "ωB97M-V in C-PCM": 72.2}, {"member": "F⁻", "note": "Associative.", "ωB97M-V": 78.6, "PBE0-D3(BJ)": 88.2, "r²SCAN-D4": 74.1, "LC-ωPBE-D3(BJ)": 91.6, "ωB97M-V in C-PCM": 81.2}, {"member": "HF₂⁻", "note": "Associative.", "ωB97M-V": 65.6, "PBE0-D3(BJ)": 76.4, "r²SCAN-D4": 62.5, "LC-ωPBE-D3(BJ)": 77.6, "ωB97M-V in C-PCM": 67.6}, {"member": "HF with H₃O⁺", "note": "Associative. Its zero leaves out the coming together of HF and H₃O⁺ from a dilute bath, whose free energy is +21 kJ/mol by ωB97M-V at 1 mol/L, from three waters round each.", "ωB97M-V": 61.8, "PBE0-D3(BJ)": 70.2, "r²SCAN-D4": 61.8, "LC-ωPBE-D3(BJ)": 67.0, "ωB97M-V in C-PCM": 61.5}, {"member": "H₃PO₄", "note": "Associative. Its record lists a doubt.", "ωB97M-V": 71.8, "PBE0-D3(BJ)": 75.5, "LC-ωPBE-D3(BJ)": 71.1, "ωB97M-V in C-PCM": 76.2}, {"member": "water, helped by H₃PO₄", "note": "Associative.", "ωB97M-V": 104.3, "PBE0-D3(BJ)": 100.8, "r²SCAN-D4": 97.4, "LC-ωPBE-D3(BJ)": 99.0, "ωB97M-V in C-PCM": 123.5}]}, {"quantity": "the path's highest free energy above the separate reactants at 25 °C, in kJ/mol", "methods_and_checks": ["Each cluster is a free molecule, whose name gives the bond that breaks after a dash, or as atoms 1 and 2 of its SMILES, and one step's rate isn't a film's etch rate. The functionals' values are def2-TZVPD single points by PySCF 2.15.1, in SMD water unless another continuum is named, on B3LYP-D4's structures, which a learned potential proposed, and with B3LYP-D4's vibrations. Any CCSD(T) is Psi4 1.11's DLPNO, with MP2's correction to the basis limit and ωB97M-V's solvation. The separate reactants are the cluster alone, and the etchant with its waters, each at 1 mol/L but for water, which is pure. Every method's barrier is along the path whose top is the lowest found by ωB97M-V, though it may start from a minimum beside that path, and every method's highest free energy is on that same path, which needn't be the lowest by the other methods. These calculations missed their check against measurements. ωB97M-V's barriers are 13 kJ/mol (17%) off on average for molecules in water, and order 49 of 53 clearly different pairs rightly, but its differences are about as far off as the measured ones are large. Against films' etch rates it's 27 kJ/mol (30%) off for Si, Ge and their compounds, and 44 (54%) too low for metals' oxides. It orders only 24 of 35 clear pairs of films rightly, and wrongly makes nitride faster than silica in dilute HF, and Ge slower than Si in H₂O₂.", {"for": ["OH⁻", "H₃O⁺ (hydrolysis)", "water, helped by H₃PO₄"], "about": "Water's own path also runs in such a bath, so a barrier above water's doesn't mean that this etchant slows the step."}, {"for": ["H₃O⁺ (hydrolysis)"], "about": "H₃O⁺ has to stay beside the bond, and one of its own few waters attacks, so its barrier is probably higher than in a bath. "}, {"for": ["HF with H₃O⁺"], "about": "The etchant's parts start together, and the cost of bringing them together from a dilute bath is left out."}], "members": [{"member": "water", "ωB97M-V": 84.3, "PBE0-D3(BJ)": 82.9, "r²SCAN-D4": 72.7, "LC-ωPBE-D3(BJ)": 84.5, "ωB97M-V in C-PCM": 91.8}, {"member": "OH⁻", "ωB97M-V": 52.6, "PBE0-D3(BJ)": 61.8, "r²SCAN-D4": 50.9, "LC-ωPBE-D3(BJ)": 62.5, "ωB97M-V in C-PCM": 51.2}, {"member": "H₃O⁺ (hydrolysis)", "PBE0-D3(BJ)": 89.2, "r²SCAN-D4": 85.9, "LC-ωPBE-D3(BJ)": 87.3, "ωB97M-V in C-PCM": 92.1}, {"member": "HF", "ωB97M-V": 65.6, "PBE0-D3(BJ)": 70.7, "r²SCAN-D4": 58.8, "LC-ωPBE-D3(BJ)": 69.9, "ωB97M-V in C-PCM": 72.2}, {"member": "F⁻", "ωB97M-V": 78.6, "PBE0-D3(BJ)": 88.2, "r²SCAN-D4": 74.1, "LC-ωPBE-D3(BJ)": 91.6, "ωB97M-V in C-PCM": 81.2}, {"member": "HF₂⁻", "ωB97M-V": 65.6, "PBE0-D3(BJ)": 76.4, "r²SCAN-D4": 62.5, "LC-ωPBE-D3(BJ)": 77.6, "ωB97M-V in C-PCM": 67.6}, {"member": "HF with H₃O⁺", "ωB97M-V": 61.8, "PBE0-D3(BJ)": 70.2, "r²SCAN-D4": 61.8, "LC-ωPBE-D3(BJ)": 67.0, "ωB97M-V in C-PCM": 61.5}, {"member": "H₃PO₄", "ωB97M-V": 71.8, "PBE0-D3(BJ)": 75.5, "LC-ωPBE-D3(BJ)": 71.1, "ωB97M-V in C-PCM": 76.2}, {"member": "water, helped by H₃PO₄", "ωB97M-V": 104.3, "PBE0-D3(BJ)": 100.8, "r²SCAN-D4": 97.4, "LC-ωPBE-D3(BJ)": 99.0, "ωB97M-V in C-PCM": 123.5}]}, {"quantity": "the free energy of the whole reaction with the neutral reagent, between separate molecules with no explicit water at 25 °C, in kJ/mol", "methods_and_checks": ["Each cluster is a free molecule, whose name gives the bond that breaks after a dash, or as atoms 1 and 2 of its SMILES, and one step's rate isn't a film's etch rate. The functionals' values are def2-TZVPD single points by PySCF 2.15.1, in SMD water unless another continuum is named, on B3LYP-D4's structures, which a learned potential proposed, and with B3LYP-D4's vibrations. Any CCSD(T) is Psi4 1.11's DLPNO, with MP2's correction to the basis limit and ωB97M-V's solvation. The separate reactants are the cluster alone, and the etchant with its waters, each at 1 mol/L but for water, which is pure.", "Against eight measured equilibria, ωB97M-V's net reactions are 28 kJ/mol (109%) too favourable for the four in which HF replaces a borate's OH, and 6 (47%) off on average for the rest.", {"for": ["HF"], "about": "Against the NBS tables (Wagman et al., J. Phys. Chem. Ref. Data 11, Suppl. 2, 1982), ωB97M-V in SMD hydrates a lone HF 14 kJ/mol (43%) too weakly, and a water 4 kJ/mol (16%) too strongly, which by itself makes the side with HF too high."}], "members": [{"member": "water", "ωB97M-V": 5.5, "PBE0-D3(BJ)": 6.6, "r²SCAN-D4": 4.6, "LC-ωPBE-D3(BJ)": 8.7, "CCSD(T)": 7.6, "ωB97M-V in C-PCM": 5.8}, {"member": "HF", "ωB97M-V": -27.8, "PBE0-D3(BJ)": -25.6, "r²SCAN-D4": -30.8, "LC-ωPBE-D3(BJ)": -23.4, "CCSD(T)": -27.2, "ωB97M-V in C-PCM": -25.3}, {"member": "H₃PO₄", "ωB97M-V": 6.9, "PBE0-D3(BJ)": 7.8, "r²SCAN-D4": 8.7, "LC-ωPBE-D3(BJ)": 5.6, "CCSD(T)": 8.8, "ωB97M-V in C-PCM": 10.0}], "agreement": {"margin": 4.0, "all methods": {"on_each_member's_sign": {"agree": 3, "disagree": 0}, "on_each_pair's_order": {"agree": 2, "disagree": 0, "too_close_to_tell": 1}}, "PBE0-D3(BJ) against ωB97M-V": {"on_each_member's_sign": {"agree": 3, "disagree": 0}, "on_each_pair's_order": {"agree": 2, "disagree": 0, "too_close_to_tell": 1}, "mean_difference": 1.4, "mean_absolute_difference_as_percent_of_the_mean_size": 10.4, "mean_absolute_difference_in_changes_between_members_as_percent_of_their_mean_size": 3.7}, "r²SCAN-D4 against ωB97M-V": {"on_each_member's_sign": {"agree": 3, "disagree": 0}, "on_each_pair's_order": {"agree": 2, "disagree": 0, "too_close_to_tell": 1}, "mean_difference": -0.7, "mean_absolute_difference_as_percent_of_the_mean_size": 14.2, "mean_absolute_difference_in_changes_between_members_as_percent_of_their_mean_size": 13.8}, "LC-ωPBE-D3(BJ) against ωB97M-V": {"on_each_member's_sign": {"agree": 3, "disagree": 0}, "on_each_pair's_order": {"agree": 2, "disagree": 0, "too_close_to_tell": 1}, "mean_difference": 2.1, "mean_absolute_difference_as_percent_of_the_mean_size": 22.1, "mean_absolute_difference_in_changes_between_members_as_percent_of_their_mean_size": 16.4}, "CCSD(T) against ωB97M-V": {"on_each_member's_sign": {"agree": 3, "disagree": 0}, "on_each_pair's_order": {"agree": 2, "disagree": 0, "too_close_to_tell": 1}, "mean_difference": 1.53, "mean_absolute_difference_as_percent_of_the_mean_size": 11.4, "mean_absolute_difference_in_changes_between_members_as_percent_of_their_mean_size": 4.3}, "ωB97M-V in C-PCM against ωB97M-V": {"on_each_member's_sign": {"agree": 3, "disagree": 0}, "on_each_pair's_order": {"agree": 2, "disagree": 0, "too_close_to_tell": 1}, "mean_difference": 1.97, "mean_absolute_difference_as_percent_of_the_mean_size": 14.7, "mean_absolute_difference_in_changes_between_members_as_percent_of_their_mean_size": 8.1}}}]}